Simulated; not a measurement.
{"formula": "Pd3Bi2Te2", "space_group": "C2/m", "property": "Bader charges", "method": {"name": "r²SCAN, with Bader's analysis of the density", "program": "our DFT code", "known_error": "In our tests on over 100 crystals, our DFT code's and VASP's mean charges of an element differed by 0.01 e in the median, and by about 0.3 e at most, in perchlorates, where our DFT code's match a calculation with all the electrons."}, "notes": ["Sites are numbered by element in the order of the structure's list, and are given only where an element's atoms differ by 0.05 e or more.", "A Bader charge is not an oxidation state: in a salt it's usually smaller, and in an alloy it also counts how the atoms share the space.", "Our own script averages the atoms' charges, and gives any maximum of the density on a bond between two like atoms of a non-metal or metalloid to those atoms.", "Electrons between the atoms, as in an electride, count as an atom's unless the density has a maximum there.", "The values leave out spin–orbit coupling."], "caution": "The crystal's structure or ground state is in some doubt; see the notes after the results.", "values": {"mean_charges_e": {"Pd": -0.32, "Bi": 0.55, "Te": -0.08}, "charges_of_unlike_sites_e": {"Bi1": 0.6, "Bi2": 0.5}, "mean_basin_volumes_Å3": {"Pd": 19.3, "Bi": 25.8, "Te": 29.6}}, "structure": {"cell": {"a": 11.908, "b": 8.815, "c": 8.779, "beta": 132.92}, "sites": [["Pd", "4e", 0.25, 0.25, 0], ["Pd", "4g", 0, 0.2071, 0], ["Pd", "4i", 0.2175, 0, 0.6868], ["Bi", "4i", 0.0178, 0, 0.766], ["Bi", "4i", 0.4645, 0, 0.1529], ["Te", "8j", 0.2059, 0.297, 0.6671]], "relaxed_in": "r²SCAN", "starting_structure": "a calculated one, made by putting other elements into a structure from the Materials Project or the Crystallography Open Database and relaxing it with the learned potential PET-OMat"}, "ground_state": {"method": "r²SCAN", "program": "our DFT code", "energy_above_hull_meV_per_atom": 35, "magnetic_order": "none"}, "notes_on_the_results": {"notes": ["The remaining notes are on the crystal's structure and ground state.", "Learned potentials relaxed some other structures of this formula and put them higher, and DFT didn't calculate them, so one may still be lower.", "Spin–orbit coupling takes the ground state's density of states at the Fermi level from 0.27 to 0.35 per eV per atom."]}, "run_times": {"this_property": ["Our DFT code, r²SCAN single point with Bader charges (14 atoms, 294 k-points): 19 s on 16 vCPUs (AMD EPYC)."]}}